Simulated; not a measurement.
{"formula": "MoSeS", "space_group": "P-6m2", "property": "lattice thermal conductivity", "of": {"temperature_K": 600}, "method": {"name": "the phonons' Boltzmann equation with three-phonon, four-phonon and isotope scattering, and wave-like tunnelling between branches, on forces from r²SCAN+rVV10", "program": "The DFT code, phono3py 4.13 and FourPhonon 1.3, with our own scripts for the force constants", "known_error": "In our test of r²SCAN+rVV10 near 300 K on 14 crystals of layers or chains, and none of molecules, it was typically a factor of 1.4 from the measured value, and mostly too high."}, "notes": ["Se and S are ordered here on sites with like surroundings, over which a real sample may mix them at random. The conductivity is the ordered model's. Scattering by disorder is left out, so the disordered alloy's may be several times lower, above all where it mixes unlike masses.", "The conductivity is a mean over directions, for the perfect lattice as it is at 0 K, whether or not that survives to this temperature.", "The force constants were fitted to the forces in 124 randomly displaced supercells, with Born charges found by perturbation theory with r²SCAN.", "Across weak bonds the value is the least sure: in three layered crystals, other random supercells moved it by 11 to 24%, and the ratio of the best direction to the worst by up to 37%.", "The strongest bonds set the cubic forces' share, which says little of a loosely held atom.", "The carriers' medians are weighted by the heat that each mode carries, and that of the free path needn't be the product of the other two. These medians follow whichever modes still carry the heat, so more scattering can raise them.", "The carriers' speed along a direction is only its part that way, and the figures that name no direction are of the mean.", "Branches are counted from the lowest at each wavevector.", "The phonons' mesh has 2,205 wavevectors, and a listed mode's share of the heat is that of all its equivalent wavevectors together. The modes nearest Γ also stand for the longer waves that the mesh misses, so their shares, and those of the lowest frequencies, depend on the mesh.", "The grains' walls are taken to scatter every phonon. The values by axis within one grain have the bulk crystal's tunnelling.", "An element's sites are numbered in the order in which the structure lists them.", "Wavevectors q are in the reciprocal axes of the conventional cell."], "caution": "The crystal's structure or ground state is in some doubt; see the notes after the results.", "values": {"conductivity_W_per_m_K": 23, "conductivity_by_axis_W_per_m_K": {"a": 34, "b": 34, "c": 0.8}, "isotopically_pure_conductivity_W_per_m_K": 25, "conductivity_in_100_nm_grains_W_per_m_K": 13, "conductivity_by_axis_within_one_100_nm_grain_W_per_m_K": {"a": 20, "b": 20, "c": 0.34}, "frequency_below_which_heat_is_carried_in_100_nm_grains_cm-1": {"50%": 105, "90%": 166}, "percent_of_heat_by_the_lowest_three_branches_in_100_nm_grains": 45, "lattice_thermal_diffusivity_mm2_per_s": 11, "isochoric_heat_capacity_MJ_per_m3_K": 2.07, "heat_carriers": {"median_free_path_nm": 68, "median_speed_km_per_s": 3.3, "median_lifetime_ps": 16, "percent_of_heat_capacity_that_carries_half_the_heat": 3.9}, "heat_carriers_along_the_best_direction": {"median_speed_km_per_s": 2.9, "median_lifetime_ps": 16, "percent_of_heat_capacity_that_carries_half_the_heat": 2.4}, "heat_carriers_along_the_worst_direction": {"median_speed_km_per_s": 1.5, "median_lifetime_ps": 49, "percent_of_heat_capacity_that_carries_half_the_heat": 0.05}, "frequency_below_which_heat_is_carried_cm-1": {"50%": 93, "90%": 153}, "percent_of_heat_by_frequency_cm-1": {"0 to 40": 17, "40 to 60": 12, "60 to 80": 13, "80 to 100": 16, "100 to 120": 13, "120 to 140": 13, "140 to 160": 9, "160 to 180": 4, "over 180": 4}, "percent_of_heat_by_branch": {"1": 13, "2": 14, "3": 21, "4": 17, "5": 14, "6": 18, "7 to 18": 4}, "modes_that_carry_the_most_heat": [{"branch": 3, "at": "q = (1/21, 0, 1/5)", "equivalent_wavevectors": 12, "frequency_cm-1": 34, "speed_km_per_s": 5.3, "lifetime_ps": 94, "percent_of_heat": 3.5}, {"branch": 3, "at": "q = (1/21, 0, 0)", "equivalent_wavevectors": 6, "frequency_cm-1": 33, "speed_km_per_s": 5.6, "lifetime_ps": 110, "percent_of_heat": 2.7}, {"branch": 4, "at": "q = (1/21, 0, 2/5)", "equivalent_wavevectors": 12, "frequency_cm-1": 35, "speed_km_per_s": 4.1, "lifetime_ps": 62, "percent_of_heat": 1.2}, {"branch": 6, "at": "q = (2/21, 1/21, 2/5)", "equivalent_wavevectors": 24, "frequency_cm-1": 96, "speed_km_per_s": 5.5, "lifetime_ps": 17, "percent_of_heat": 1.1}, {"branch": 6, "at": "q = (2/21, 1/21, 1/5)", "equivalent_wavevectors": 24, "frequency_cm-1": 96, "speed_km_per_s": 5.5, "lifetime_ps": 17, "percent_of_heat": 1.1}, {"branch": 2, "at": "q = (1/21, 0, 1/5)", "equivalent_wavevectors": 12, "frequency_cm-1": 22, "speed_km_per_s": 3.3, "lifetime_ps": 70, "percent_of_heat": 1.1}, {"branch": 5, "at": "q = (1/21, 1/21, 1/5)", "equivalent_wavevectors": 12, "frequency_cm-1": 56, "speed_km_per_s": 4.9, "lifetime_ps": 34, "percent_of_heat": 1.0}, {"branch": 2, "at": "q = (1/21, 0, 0)", "equivalent_wavevectors": 6, "frequency_cm-1": 21, "speed_km_per_s": 3.5, "lifetime_ps": 110, "percent_of_heat": 1.0}], "heat_capacity_weighted_anharmonic_linewidth_percent_of_frequency": 0.57, "cubic_forces_at_classical_thermal_displacements_percent_of_harmonic": 17, "four_phonon_percent_of_heat_carrying_phonons_scattering": 5, "tunnelling_percent_of_conductivity": 0}, "structure": {"cell": {"a": 3.237, "c": 12.766}, "sites": [["Mo", "1a", 0, 0, 0], ["Mo", "1d", "1/3", "2/3", 0.5], ["Se", "2g", 0, 0, 0.3683], ["S", "2h", "1/3", "2/3", 0.1204]], "relaxed_in": "r²SCAN+rVV10", "starting_structure": "a calculated one from the Alexandria database"}, "ground_state": {"method": "r²SCAN+rVV10", "program": "dft", "energy_above_hull_meV_per_atom": 13, "magnetic_order": "none"}, "notes_on_the_results": {"notes": ["The conductivity would be 6% higher without four-phonon scattering, and 16% lower in the relaxation-time approximation.", "Our own correction for the longest sound waves, which phono3py's mesh samples poorly, gives 4% of the conductivity.", "By the fitted force constants, the lowest optical mode at Γ is 28 cm⁻¹, moving the atoms mostly perpendicular to c, with 52% of its kinetic energy on Mo (37% on Mo1 and 15% on Mo2), 24% on S and 24% on Se; and the lowest mode of the waves that double the cell, at A, is 17 cm⁻¹, moving the atoms mostly perpendicular to c, with 62% of its kinetic energy on Se and 38% on Mo (38% on Mo2). Under 40 cm⁻¹ the fit can be off by tens of cm⁻¹, and can hide a weak instability.", "A separate calculation of its harmonic spectrum, by frozen waves, found no imaginary mode at its own wavevectors.", "The remaining notes are on the crystal's structure and ground state.", "At its size, the gap in r²SCAN+rVV10 is typically 20 to 40% too narrow, by our tests, and can be under half the real one."]}, "run_times": {"this_property": ["Drawing of randomly displaced supercells: 1 s on 4 vCPUs (AMD EPYC).", "r²SCAN+rVV10 single point, 94 runs: from 7 s (30 atoms, 12 k-points) to 19 s (30 atoms, 24 k-points) on 16 vCPUs (AMD EPYC), summing to 18 min.", "r²SCAN+rVV10 single point, 34 runs: from 12 s (18 atoms, 20 k-points) to 31 s (24 atoms, 15 k-points) on 4 vCPUs (AMD EPYC), summing to 10 min.", "r²SCAN DFPT permittivity and Born charges with their ground state (6 atoms, 300 k-points, further k-points of its own for the field's response): 13 s on 16 vCPUs (AMD EPYC).", "phono3py and FourPhonon, phonon Boltzmann transport with three-phonon scattering and randomly sampled four-phonon processes, after a fit of force constants to given forces (6 atoms, 2,205 three-phonon q-points): 4.9 min on 16 vCPUs (AMD EPYC).", "Together these used 6.8 vCPU-hours."]}}